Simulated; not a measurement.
{"reaction": "Se(OEt)2 + H2O → Se(OH)(OEt) + EtOH", "what": "Exchange of OEt in diethoxoselenium with H2O, in the gas", "ligands": {"OEt": "ethoxo", "OH": "hydroxo"}, "about": "Each species is calculated as one uncharged molecule in vacuum, in its lowest form found, whatever its form in a real solid, liquid or vapour. Molecules are chosen to fill series, and some have never been made.", "series": ["Exchange of OEt in M(OEt)2 with H2O, in the gas", "Exchange of X in SeX2 with H2O, in the gas"], "method": {"program": "The DFT code, in Gaussian basis sets, with all electrons and scalar relativity (X2C).", "structures": "Shapes, conformers and spins were searched with the learned potential OrbMol-v2. The lowest few of each spin were then relaxed in PBE0-D3(BJ), which also gave the harmonic vibrations. That used x2c-TZVPPall on C and H, and the energies' basis on other atoms.", "energies": "Single points on those structures, each with a search for lower electronic states, in x2c-TZVPPall (quadruple zeta from K on) with added diffuse functions, and with no counterpoise correction. Open shells are unrestricted, and so is a singlet where that lowers it. Each species has the spin that is lowest in ωB97M-V, which is the main method. ωB97M(2) is a double hybrid.", "CCSD(T)": "On restricted Hartree–Fock orbitals, in x2c-TZVPPall, plus MP2's change on going to x2c-QZVPPall with added diffuse functions. Hf to Hg instead have cc-pwCVTZ-PP and cc-pwCVQZ-PP, with core potentials. The valence is correlated, with any shells just under it, and the rest is frozen. It isn't extrapolated to a complete basis.", "thermal_terms": "An ideal gas at 1 bar, of rigid rotors with PBE0-D3(BJ)'s unscaled harmonic vibrations. The entropy of modes under about 100 cm⁻¹ is damped by Grimme's formula. Only one conformer counts, so entropies and free energies of floppy molecules are rough. All the methods share these terms, and the spin–orbit shift.", "charges_and_bond_orders": "Intrinsic charges and spin populations come from the DFT code's own form of intrinsic atomic orbitals, and bond orders are Wiberg–Mayer indices in similar orbitals.", "spin_orbit_coupling": "Only degenerate radicals' first-order lowering is counted, from their PBE0 orbitals, or for a free atom from the DFT code's built-in PBE atom."}, "check_against_measurements": "This reaction counts as unchecked, as the check had too few cases like it. On 30 measured exchange enthalpies (nearly all the mean, per ligand, of replacing all of a centre's halides, methyls or hydrides with HF or water), ωB97M-V is off by a mean of 5 kJ/mol (11%), and passes the marks that were set beforehand.", "check_of_the_search": "Of 139 random reactions that were searched again, with 2.5 times the effort and other random starts, 0 of 263 species and 2 of 32 saddles came out over 4 kJ/mol lower. The largest fall in a barrier was 41 kJ/mol (13%). The reaction enthalpies moved by a mean of 0.1 kJ/mol (0.04%). That leaves out 1 whose repeat hadn't ended.", "products_less_reactants": {"enthalpy_at_298_K_kJ_per_mol": {"ωB97M-V": 14.6, "PBE0-D3(BJ)": 14.1, "r²SCAN-D4": 15.5, "ωB97M(2)": 17.8, "CCSD(T)": 19.5}, "agreement": "The 5 values agree on its sign. They span 5 kJ/mol, or 37% of ωB97M-V's.", "its_parts_kJ_per_mol": {"ωB97M-V electronic energy": 12.2, "spin–orbit shift": 0.0, "PBE0-D3(BJ) zero-point energy": 6.2, "heating to 298 K": -3.8}, "PBE0-D3(BJ)_entropy_at_298_K_J_per_mol_K": 27, "ωB97M-V_Gibbs_energy_at_1_bar_kJ_per_mol": {"298 K": 7, "500 K": 0, "700 K": -7}, "D3(BJ)_dispersion's_part_of_PBE0's_value_kJ_per_mol": 4.2}, "barrier": {"path": "One step, in the reactant's spin, in which one molecule of the co-reactant binds to the centre, and passes a hydrogen to the leaving ligand's donor atom. No other mechanism was searched, and one may be faster. Any complex of the two reactants isn't calculated here. Where a Lewis acid meets a base such as NH3 or H2O, the barrier from their complex can be higher by 100 kJ/mol or more.", "search": "It's the lowest found in 40 tries with the learned potential OrbMol-v2, refined in PBE0-D3(BJ). It was followed downhill to both sides in PBE0-D3(BJ) too.", "check_against_measurements": "This kind of step is unchecked, as the check had no such case. A check on 9 measured activation energies (of β-hydride elimination from alkyls of B, Al and Ga, and of the decay of SiH4, Si2H6 and GeH4) missed its marks, as only 5 gave a saddle in PBE0. With ωB97M-V added for such saddles, 9 of the same cases give one, and ωB97M-V is off by a mean of 10 kJ/mol (6.3%), and most on Si2H6, whose saddle lies under its products. Its changes between like molecules are 83% off, and too few are clear for a verdict.", "from_the_separate_reactants_to_the_saddle_without_tunnelling": {"enthalpy_at_298_K_kJ_per_mol": {"ωB97M-V": 119.3, "PBE0-D3(BJ)": 111.2, "r²SCAN-D4": 98.9, "ωB97M(2)": 122.8, "CCSD(T)": 126.2}, "agreement": "The 5 values agree on its sign. They span 27 kJ/mol, or 23% of ωB97M-V's.", "its_parts_kJ_per_mol": {"ωB97M-V electronic energy": 117.1, "spin–orbit shift": 0.0, "PBE0-D3(BJ) zero-point energy": 8.3, "heating to 298 K": -6.0}, "PBE0-D3(BJ)_entropy_at_298_K_J_per_mol_K": -156, "ωB97M-V_Gibbs_energy_at_1_bar_kJ_per_mol": {"298 K": 166, "500 K": 198, "700 K": 229}, "D3(BJ)_dispersion's_part_of_PBE0's_value_kJ_per_mol": -9.2}, "saddle_in_PBE0-D3(BJ)": {"imaginary_wavenumber_cm⁻¹": 148, "breaking": [{"bond": "O–H", "length_Å": 1.576, "order": 0.18}, {"bond": "Se–O", "length_Å": 2.136, "order": 0.4}], "forming": [{"bond": "O–H", "length_Å": 1.005, "order": 0.65}, {"bond": "Se–O", "length_Å": 2.02, "order": 0.57}], "moving_hydrogen's_intrinsic_charge_e": 0.4, "centre's_intrinsic_charge_e": 0.67, "atoms_Å": "Se 0.000 0.000 0.000; C -1.154 3.911 -0.088; C -0.308 2.718 -0.464; O -0.988 1.538 -0.089; H -2.122 3.874 -0.592; H -1.333 3.931 0.988; H -0.652 4.837 -0.374; H 0.670 2.762 0.031; H -0.124 2.709 -1.546; C -2.199 1.102 -3.157; C -1.713 -0.181 -2.541; O -0.349 -0.037 -2.107; H -2.216 1.900 -2.417; H -3.215 0.964 -3.534; H -1.562 1.401 -3.990; H -1.728 -0.997 -3.268; H -2.324 -0.468 -1.683; O 0.897 -1.602 -0.842; H 0.138 -0.913 -2.039; H 1.831 -1.387 -0.897"}}, "rates": {"method": "Transition-state theory for this one path, with no tunnelling or recrossing, for a free precursor molecule in 100 Pa of the co-reactant. It's capped where the step or its reverse would outrun the collisions of hard spheres 5 Å across. Where the two bind by over about 90 kJ/mol, most of the precursor can be held as their complex, and reacts more slowly than this. It's the forward rate alone, in the high-pressure limit, so a small molecule at a reactor's pressure can be far slower, and a surface far faster. The rates aren't checked against measurements, and an error of 10 kJ/mol changes one 8-fold at 300 °C. The methods share their entropies, whose error can be tenfold too, and isn't in the spread.", "200 °C": {"log10_of_the_rate_per_s": {"ωB97M-V": -11.4, "PBE0-D3(BJ)": -10.5, "r²SCAN-D4": -9.1, "ωB97M(2)": -11.8, "CCSD(T)": -12.1}, "spread_across_methods_in_powers_of_ten": 3.0, "in_ωB97M-V": {"set_by": "the saddle", "ΔH_kJ_per_mol": 119, "log10_of_the_prefactor_of_exp(−ΔH/RT)_per_s": 1.8}}, "300 °C": {"log10_of_the_rate_per_s": {"ωB97M-V": -9.0, "PBE0-D3(BJ)": -8.3, "r²SCAN-D4": -7.1, "ωB97M(2)": -9.3, "CCSD(T)": -9.6}, "spread_across_methods_in_powers_of_ten": 2.5, "in_ωB97M-V": {"set_by": "the saddle", "ΔH_kJ_per_mol": 119, "log10_of_the_prefactor_of_exp(−ΔH/RT)_per_s": 1.8}}, "400 °C": {"log10_of_the_rate_per_s": {"ωB97M-V": -7.3, "PBE0-D3(BJ)": -6.7, "r²SCAN-D4": -5.7, "ωB97M(2)": -7.6, "CCSD(T)": -7.9}, "spread_across_methods_in_powers_of_ten": 2.1, "in_ωB97M-V": {"set_by": "the saddle", "ΔH_kJ_per_mol": 119, "log10_of_the_prefactor_of_exp(−ΔH/RT)_per_s": 2.0}}}, "species": [{"species": "Se(OEt)2", "name": "diethoxoselenium", "formula": "C4H10O2Se", "spin": "singlet", "starts_relaxed": {"by the learned potential": 32, "by DFT, until clearly higher": 3}, "in_PBE0-D3(BJ)": {"bonds_to_the_centre": [{"ligand": "OEt", "count": 2, "distances_Å": {"Se–O": 1.777}, "bond_order": 0.88, "relaxed_force_constant_N_per_m": 355, "ligand's_intrinsic_charge_e": -0.33}], "angles_degrees": {"O–Se–O": [101]}, "centre's_charge_e": {"intrinsic": 0.66, "Bader": 0.97}, "dipole_moment_D": 0.85, "highest_filled_level_eV": -6.29, "orbital_gap_eV": 5.57, "zero_point_energy_kJ_per_mol": 370.1, "entropy_at_298_K_J_per_mol_K": 408, "strongest_harmonic_infrared_bands_[cm⁻¹,km/mol]": [[683, 93], [907, 76], [1069, 169], [3031, 58], [3138, 84]], "atoms_Å": "Se 0.000 0.000 0.000; C 0.543 3.774 -1.319; C 0.858 2.311 -1.146; O -0.186 1.730 -0.361; H -0.412 3.906 -1.829; H 0.490 4.276 -0.353; H 1.321 4.254 -1.916; H 1.818 2.169 -0.638; H 0.910 1.805 -2.114; C -2.061 -1.432 -3.161; C -1.868 -0.754 -1.828; O -0.465 -0.718 -1.558; H -1.549 -0.881 -3.951; H -3.124 -1.478 -3.405; H -1.667 -2.448 -3.139; H -2.381 -1.298 -1.028; H -2.261 0.267 -1.848"}}, {"species": "H2O", "name": "water", "formula": "H2O", "smiles": "O", "spin": "singlet"}, {"species": "Se(OH)(OEt)", "name": "ethoxo(hydroxo)selenium", "formula": "C2H6O2Se", "spin": "singlet", "starts_relaxed": {"by the learned potential": 32, "by DFT, until clearly higher": 3}, "in_PBE0-D3(BJ)": {"bonds_to_the_centre": [{"ligand": "OH", "count": 1, "distances_Å": {"Se–O": 1.788}, "bond_order": 0.89, "relaxed_force_constant_N_per_m": 357, "ligand's_intrinsic_charge_e": -0.34}, {"ligand": "OEt", "count": 1, "distances_Å": {"Se–O": 1.772}, "bond_order": 0.89, "relaxed_force_constant_N_per_m": 367, "ligand's_intrinsic_charge_e": -0.33}], "angles_degrees": {"O–Se–O": [101]}, "centre's_charge_e": {"intrinsic": 0.67, "Bader": 0.97}, "dipole_moment_D": 0.59, "highest_filled_level_eV": -6.43, "orbital_gap_eV": 5.52, "zero_point_energy_kJ_per_mol": 222.6, "entropy_at_298_K_J_per_mol_K": 353, "strongest_harmonic_infrared_bands_[cm⁻¹,km/mol]": [[468, 101], [667, 108], [1075, 104], [1108, 51], [3852, 90]], "atoms_Å": "Se 0.000 0.000 0.000; O 1.174 -1.042 -0.855; H 0.738 -1.881 -1.032; C -1.218 2.121 -3.205; C -0.285 1.700 -2.100; O -0.922 0.650 -1.366; H -0.764 2.922 -3.790; H -2.163 2.483 -2.798; H -1.428 1.283 -3.871; H 0.662 1.334 -2.506; H -0.065 2.534 -1.425"}}, {"species": "EtOH", "name": "ethanol", "formula": "C2H6O", "smiles": "CCO", "spin": "singlet"}], "run_times": ["search over shapes, conformers and spins, with the learned potential OrbMol-v2, 4 runs (3 to 17 atoms): 13 to 64 s each on 4 vCPUs (AMD EPYC).", "PBE0-D3(BJ) relaxations and vibrations, in the DFT code (17 atoms): 184 s on 8 vCPUs (AMD EPYC).", "single points in four functionals, with PBE0's charges and bond orders, in the DFT code, 2 runs (17 to 20 atoms): 87 to 271 s each on 8 vCPUs (AMD EPYC).", "PBE0-D3(BJ) relaxations and vibrations, in the DFT code, 3 runs (3 to 11 atoms): 7 to 172 s each on 4 vCPUs (AMD EPYC).", "single points in four functionals, with PBE0's charges and bond orders, in the DFT code, 3 runs (3 to 11 atoms): 13 to 94 s each on 4 vCPUs (AMD EPYC).", "CCSD(T) in a triple-zeta basis, and MP2 in a quadruple-zeta one, in the DFT code, 3 runs (11 to 20 atoms): 45 to 723 s each on 16 vCPUs (AMD EPYC).", "CCSD(T) in a triple-zeta basis, and MP2 in a quadruple-zeta one, in the DFT code (3 atoms): 3 s on 4 vCPUs (AMD EPYC).", "CCSD(T) in a triple-zeta basis, and MP2 in a quadruple-zeta one, in the DFT code (9 atoms): 7 s on 8 vCPUs (AMD EPYC).", "search for the saddle point, with the learned potential OrbMol-v2 (20 atoms): 690 s on 4 vCPUs (AMD EPYC).", "PBE0-D3(BJ) saddle search and vibrations, in the DFT code (20 atoms): 559 s on 8 vCPUs (AMD EPYC)."]}